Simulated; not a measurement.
{"fragment": "AlBr3", "formula": "AlBr3", "face": "Mo(111)", "about": "Part of a network of reactions for the thermal atomic layer deposition of Mo on itself. The slab was cut from the crystal at rev-vdW-DF2's lattice (a = 3.149 Å), and is 9.7 Å thick, with its lowest 50% of atoms held. In rev-vdW-DF2 its surface energy is 8% above that of the lowest face that was tried, (110). In rev-vdW-DF2's tests of this slab with Cl, CO and an adatom, a finer k-mesh than the energies' moved an energy of adsorption by up to 0.03 eV (1.5%), a wider cell (where the site was the same) by 0.010 eV (0.6%), and more held layers by 0.06 eV (3.7%), where the percentages are of those energies' mean size.", "method": "Plane-wave PAW DFT. rev-vdW-DF2 made the structures and vibrations, from starts that learned potentials proposed, and r²SCAN+rVV10, optB88-vdW and RPBE are single points on those structures. optB88-vdW is close kin to rev-vdW-DF2, so their agreement shows little, and RPBE has no dispersion, so it binds large fragments too weakly. A star marks what is adsorbed. Each fragment is alone in its cell on a clean face, where a film that grows is crowded and rough. Energies are electronic, with no zero-point energy unless they say so. The slab is Mo84, with its lowest 42 atoms held, in a cell of 1.20 nm² by 25 Å, with a dipole correction. Its k-mesh is 2×2 shifted for structures and 3×3 shifted for energies, which are extrapolated from a Gaussian smearing of 0.2 eV. Each energy had a search for lower electronic states. rev-vdW-DF2's also tested for a magnet, and the other methods have spin only where it found one. Free molecules and solids were relaxed in rev-vdW-DF2 too, in cells and meshes of their own, and each method has one cutoff for them and the slab. Atoms count as bonded within 1.22 times the sum of their covalent radii plus 0.1 Å, and hollows of different stacking aren't told apart. Wavenumbers are with the slab held still, so by the reduced mass the stretch of a bond to one of its atoms is too low, by up to about half where that atom is much the lighter.", "search": "The learned potential PET-MAD relaxed 112 starts, which were made by docking it at random sites. It then tried 64 changes to the lowest. Another learned potential relaxed 144 more starts. DFT relaxed 2 of the proposed structures.", "known_errors": ["Against 9 binding energies of H, O and small molecules on Ru, Rh and Ir, derived from measurements, the mean absolute error was 0.33 eV (29% of the mean size) in rev-vdW-DF2, 0.49 (43%) in r²SCAN+rVV10, 0.33 (29%) in optB88-vdW and 0.29 (25%) in RPBE. In rev-vdW-DF2, all of them were too strong. RPBE's error is mostly that of NH₃ and two alkanes, which it binds too weakly or not at all. In rev-vdW-DF2, 7 differences between them of over 0.2 eV (0.61 on average) were 25% off, and 100% had the right sign. So rev-vdW-DF2 missed our pass mark (0.2 eV and 25%, with differences under 50% off and 85% right in sign). Trends between faces are barely tested. No measured case had a halogen, a precursor or a large ligand, or was on Mo or a compound.", "In all 26 whole reactions that were checked against tabulated enthalpies (of metal halides, carbonyls and RuO₄), all four methods put the way from the gaseous precursor to the film too far uphill, by a mean 1.6 to 1.9 eV a molecule (47% to 57% of the mean size). Their spread doesn't show this error, and how it's shared among the steps is unknown.", "A random 75 early fragments were searched again, about three times as hard and from another seed. In rev-vdW-DF2 that found a state over 0.1 eV lower (3% of a mean formation energy) in 6 of them, by at most 0.8 eV. The larger ones among them had had about 50 to 65 starts on PET-MAD, where later ones have 112."], "first_starts_that_became_something_else_on_PET-MAD": {"AlBr* + 2 Br*": 46, "AlBr2* + Br*": 30, "Al* + 3 Br*": 22}, "adsorption_energy_eV": {"reaction": "AlBr3(g) → AlBr3*", "rev-vdW-DF2": -4.18, "r²SCAN+rVV10": -4.63, "optB88-vdW": -4.1, "RPBE": -3.06, "range": "1.57 eV, 39% of their mean size (0.53 eV without RPBE)", "signs": "agree"}, "formation_energy_eV": {"reaction": "Al(solid) + 3 HBr(g) → AlBr3* + 1.5 H2(g)", "rev-vdW-DF2": -7.18, "r²SCAN+rVV10": -7.75, "optB88-vdW": -7.36, "RPBE": -5.97, "range": "1.78 eV, 25% of their mean size (0.57 eV without RPBE)", "signs": "agree"}, "desorption": {"about": "Whole, by detailed balance with an ideal gas, assuming that every collision sticks with no barrier, on 15 sites a nm². It may react sooner. The adsorbate's atoms vibrate harmonically on a rigid slab, with imaginary modes and those under 50 cm⁻¹ raised to that, which understates the entropy of what is loosely bound.", "°C": [200, 300, 400], "rev-vdW-DF2_zero_point_change_on_adsorbing_eV": 0.0, "free_energy_of_adsorption_at_10_Pa_eV": {"rev-vdW-DF2": [-2.87, -2.6, -2.35], "r²SCAN+rVV10": [-3.31, -3.05, -2.79], "optB88-vdW": [-2.78, -2.52, -2.26], "RPBE": [-1.74, -1.48, -1.22]}, "log10_rate_constant_per_s": {"rev-vdW-DF2": [-26.8, -19.2, -13.9], "r²SCAN+rVV10": [-31.6, -23.2, -17.3], "optB88-vdW": [-25.9, -18.5, -13.3], "RPBE": [-14.9, -9.4, -5.5], "range": [16.7, 13.8, 11.8], "range_without_RPBE": [5.7, 4.7, 4.0]}}, "in_rev-vdW-DF2": {"bonded": "Al to 7 Mo; Br to 1 Mo (×3)", "bonds_to_the_slab_Å": {"Al1–Mo(s)": [2.67, 2.85, 2.86, 2.86, 3.14, 3.15, 3.16], "Br2–Mo(s)": [2.58], "Br3–Mo(s)": [2.58], "Br4–Mo(s)": [2.58]}, "own_bonds_Å": {"Al1–Br2": 2.58, "Al1–Br3": 2.58, "Al1–Br4": 2.58}, "bader_charge_e": -0.59, "bader_charges_e": {"Al1": 1.31, "Br2": -0.64, "Br3": -0.64, "Br4": -0.63}, "work_function_eV": {"clean": 4.27, "with_it": 4.6}, "d_band_centre_of_the_bonded_atoms_when_clean_eV": -0.17, "largest_move_of_a_slab_atom_Å": 0.14, "wavenumbers_cm-1": "32 38 38 73 73 111 141 142 153 233 234 280", "structure_Å": "Al1 0.00 0.00 1.15; Br2 2.08 -0.40 2.62; Br3 -0.70 2.00 2.62; Br4 -1.39 -1.60 2.63; Mo(s) 0.01 0.00 -1.51; Mo(s) -2.50 0.49 -0.70; Mo(s) 0.84 -2.41 -0.70; Mo(s) 1.69 1.93 -0.70; Mo(s) -0.87 2.51 0.10; Mo(s) 2.61 -0.50 0.10; Mo(s) -1.74 -2.00 0.11"}, "doubts": ["Some of these results are doubtful; see the notes after them."], "notes_on_the_results": {"doubts": ["In DFT 1 of its 2 starts didn't stay whole, and the lowest of those became AlBr2* + Br*, so this minimum may be a high and short-lived one, whose energy is no guide to how strongly the face binds it."]}, "run_times": ["a search for a fragment's poses with the learned potential PET-MAD (88 atoms): 554 s on 16 vCPUs (AMD EPYC).", "relaxations with a learned potential, and not DFT (88 atoms): 20 s on one shared H100.", "rev-vdW-DF2 relaxation of a slab, 3 runs (84 to 88 atoms): 71 to 287 s each on 16 vCPUs (Intel Xeon).", "rev-vdW-DF2 single point on a slab, with a search for lower electronic states, 3 runs (84 to 88 atoms): 55 to 929 s each on 16 vCPUs (AMD EPYC, Intel Xeon).", "r²SCAN+rVV10 single point on a slab, with a search for lower electronic states, 2 runs (84 to 88 atoms): 183 to 239 s each on 16 vCPUs (AMD EPYC).", "optB88-vdW single point on a slab, with a search for lower electronic states, 2 runs (84 to 88 atoms): 81 to 129 s each on 16 vCPUs (Intel Xeon).", "RPBE single point on a slab, with a search for lower electronic states, 2 runs (84 to 88 atoms): 71 to 168 s each on 16 vCPUs (AMD EPYC, Intel Xeon).", "rev-vdW-DF2 force constants of an adsorbate by finite differences in the DFT code (88 atoms): 756 s on 16 vCPUs (Intel Xeon)."]}